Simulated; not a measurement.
{"formula": "Sr5AuZn4", "space_group": "P4/mmm", "property": "relaxed structure and formation energy", "method": {"name": "r²SCAN", "program": "dft", "known_error": "On alloys and other crystals with few anions or none in our tests, it missed measured formation enthalpies by 0.05 eV per atom and volumes by 1.5% on average. Its competing phases and elements may have used any of our builds. Put on one zero, their energies agreed within 0.13 meV per atom in nine of ten, but about one magnetic run in fifty ended in another state."}, "notes": ["A learned potential took the relaxation's first steps, and DFT finished it. No distortion of lower symmetry was looked for, except any that an order of spins or orbitals brings, so the crystal may be unstable against one.", "The values with spin–orbit coupling rest on a further run, with no atom moved. All the others leave it out.", "The hull is built from a list of measured and predicted phases of these elements, in the same method. Most of those were relaxed by a learned potential and then loosely by DFT, which in a few left the potential's cell as it was.", "In our tests the cohesive energies of 22 transition metals missed by 0.4 eV per atom on average, and a compound carries its elements' errors in proportion.", "The states at the Fermi level are averaged over about 0.1 eV.", "A label such as Sr1 counts that element's sites, in the structure's order.", "The formation energy is relative to fcc Sr (ferromagnetic in r²SCAN, unlike the real metal; the moments lower that metal by about 8 meV per Sr atom), fcc Au and hcp Zn.", "Our list of phases has no other structure of this formula, so none was compared."], "values": {"formation_energy_eV_per_atom": -0.28, "energy_above_hull_meV_per_atom": 51, "cohesive_energy_eV_per_atom": 2.11, "band_gap_eV": 0.0, "states_at_fermi_level_per_eV_per_atom": 0.68, "unenhanced_sommerfeld_coefficient_mJ_per_K2_per_mol_of_atoms": 1.6, "density_g_per_cm3": 5.15, "volume_Å3_per_atom": 28.92, "magnetic_order": "none", "formation_energy_with_spin_orbit_eV_per_atom": -0.279, "band_gap_with_spin_orbit_eV": 0.0, "states_at_fermi_level_with_spin_orbit_per_eV_per_atom": 0.67, "dimensions_of_bonding": 3, "is_polar": false, "nearest_neighbours_Å": {"Sr–Au": 3.31, "Sr–Zn": 3.34}, "neighbours": {"Sr1": "8 Zn at 3.36 Å and 6 Sr (4 at 3.87 and 2 at 3.89 Å)", "Sr2": "8 Zn (4 at 3.34 and 4 at 3.35 Å) and 6 Sr (4 at 3.87, 1 at 3.89 and 1 at 3.92 Å)", "Sr3": "4 Au at 3.31 Å, 4 Zn at 3.39 Å and 6 Sr (1 at 3.74, 4 at 3.87 and 1 at 3.92 Å)", "Au": "8 Sr at 3.31 Å [cube]", "Zn1": "8 Sr (4 at 3.35 and 4 at 3.36 Å)", "Zn2": "8 Sr (4 at 3.34 and 4 at 3.39 Å)"}, "shortest_distances_of_other_pairs_Å": {"Zn–Zn": 3.85, "Au–Au": 3.87, "Au–Zn": 3.87}, "lowest_mixture_of_other_formulas": [{"formula": "SrZn", "space_group": "Pnma", "share_of_atoms": 0.4, "formation_energy_eV_per_atom": -0.201, "structure_is_from": "the Materials Project"}, {"formula": "Sr2Au", "space_group": "Pbca", "share_of_atoms": 0.3, "formation_energy_eV_per_atom": -0.59, "structure_is_by_analogy": true}, {"formula": "SrZn2", "space_group": "Imma", "share_of_atoms": 0.3, "formation_energy_eV_per_atom": -0.246, "structure_is_from": "the Materials Project"}], "energy_above_that_mixture_meV_per_atom": 51}, "structure": {"cell": {"a": 3.865, "c": 19.359}, "sites": [["Sr", "1a", 0, 0, 0], ["Sr", "2g", 0, 0, 0.201], ["Sr", "2g", 0, 0, 0.4033], ["Au", "1d", 0.5, 0.5, 0.5], ["Zn", "2h", 0.5, 0.5, 0.101], ["Zn", "2h", 0.5, 0.5, 0.3]], "relaxed_in": "r²SCAN", "before_relaxation": {"source": "a calculated one from the Alexandria database", "space_group": "P4/mmm", "cell": {"a": 3.864, "c": 19.773}, "sites": [["Sr", "1a", 0, 0, 0], ["Sr", "2g", 0, 0, 0.2006], ["Sr", "2g", 0, 0, 0.4035], ["Au", "1d", 0.5, 0.5, 0.5], ["Zn", "2h", 0.5, 0.5, 0.1003], ["Zn", "2h", 0.5, 0.5, 0.3005]]}}, "notes_on_the_results": {"notes": ["No lower state came from starting with parallel or opposed spins."]}, "run_times": {"relaxation_and_ground_state": ["The learned potential PET-MAD, first guess at the structure, which DFT may not use (10 atoms): 11 s on 4 vCPUs (AMD EPYC).", "r²SCAN single point, 10 runs (10 atoms): from 7 s (162 k-points, light settings) to 20 s (128 k-points, spin-polarised, light settings) on 4 vCPUs (AMD EPYC), summing to 2.4 min.", "r²SCAN single point, 2 runs (20 atoms, spin-polarised, light settings): 9 s (81 k-points) and 13 s (64 k-points) on 16 vCPUs (AMD EPYC).", "r²SCAN relaxation, 2 runs (10 atoms): 9 s (128 k-points, 5 steps) and 12 s (324 k-points, 4 steps) on 16 vCPUs (AMD EPYC).", "r²SCAN single point with band energies (10 atoms, 144 k-points, bands at 111 k-points): 8 s on 16 vCPUs (AMD EPYC).", "r²SCAN single point with density of states (10 atoms, 98 k-points, 784-point k-mesh for the density of states): 15 s on 16 vCPUs (Intel Xeon).", "r²SCAN+SOC single point with density of states (10 atoms, 98 k-points, 784-point k-mesh for the density of states): 24 s on 16 vCPUs (AMD EPYC).", "Together these used 34 vCPU-minutes."]}}